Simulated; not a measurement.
{"formula": "CeCuSn", "space_group": "P6_3/mmc", "property": "surface energy and work function", "of": {"face": "(0 0 0 1)", "terminations": ["Ce, with CuSn at 2.06 Å beneath it as cut", "CuSn, with Ce at 2.06 Å beneath it as cut"]}, "method": {"name": "r²SCAN on a slab", "program": "dft"}, "notes": ["The cut breaks 16.9 Ce–Cu (3.33 Å) and 16.9 Ce–Sn (3.33 Å) bonds per nm², for the two new faces together.", "The slab's two sides differ, so its energy and stress are their means, and any pair of numbers is in the order of the terminations.", "The slab is bare and stoichiometric. A learned potential (PET-OMat) chose its cut and starting positions, from which r²SCAN relaxed it, with its middle held.", "The values leave out spin–orbit coupling.", "The remaining notes are on the crystal's structure and ground state.", "A real form can lie above another if it is made at high pressure or temperature. DFT can also misrank two forms, as r²SCAN puts rutile above anatase, and hcp Co above bcc.", "r²SCAN leaves the 4f electron of trivalent Ce at the Fermi level, which can make an insulator a metal. A partly filled 4f shell has several states in r²SCAN, and a calculation can end in one that is up to 0.1 eV per atom above the lowest.", "r²SCAN can give a metal moments that are too large, or that the real one lacks, and can choose the wrong order."], "caution": "Some of these results are doubtful; see the notes after them.", "structure": {"cell": {"a": 4.533, "c": 8.24}, "sites": [["Ce", "2a", 0, 0, 0], ["Cu", "2c", "1/3", "2/3", 0.25], ["Sn", "2d", "1/3", "2/3", 0.75]], "relaxed_in": "r²SCAN", "starting_structure": "a calculated one from the Materials Project", "slab": {"atoms": 12, "thickness_A": 16.5, "surface_cell": {"a": 4.53, "b": 4.53, "gamma": 120.0}}}, "values": {"mean_surface_energy_J_per_m2": null, "work_function_eV": null}, "ground_state": {"method": "r²SCAN", "program": "dft", "energy_above_hull_meV_per_atom": 9, "magnetic_order": "ferromagnetic", "kind_of_order_is_decided_in_this_method": false}, "notes_on_the_results": {"notes": ["Those differ slightly, which adds to the error of any difference between the runs, and can by itself fail a check.", "The slab, or the cell that it's set against, may not have kept the crystal's state of spins and orbitals. So its figures are unreliable, and none is given as a value.", "The remaining notes are on the crystal's structure and ground state.", "The crystal lies 9 meV per atom above another structure of this formula, one from OQMD in space group F-43m.", "The magnetic order is undecided, since the lowest states are too close to rank with confidence."], "on_the_method": {"known_error": "None applies, since it gives no value."}}, "run_times": {"this_property": ["The learned potential PET-OMat, first guess at the structure, which DFT may not use (6 atoms): 11 s on 4 vCPUs (AMD EPYC).", "The learned potential PET-OMat, screening and relaxations of candidate slabs, 3 runs (at most 96 atoms): from 37 s (1 face) to 3.8 min (13 faces) on 16 vCPUs, summing to 5.8 min.", "r²SCAN relaxation in a fixed cell, 3 runs (spin-polarised, cell with vacuum): from 4.7 min (12 atoms, 64 k-points, 7 steps) to 1.7 h (18 atoms, 40 k-points, 6 steps) on 16 vCPUs, summing to 2.3 h.", "r²SCAN relaxation in a fixed cell (24 atoms, 40 k-points, spin-polarised, cell with vacuum, 6 steps): 49 min on 32 vCPUs (AMD EPYC).", "r²SCAN single point, with its SCF unconverged, 3 runs (spin-polarised, cell with vacuum): from 17 min (18 atoms, 84 k-points) to 20 min (24 atoms, 84 k-points) on 16 vCPUs (AMD EPYC), summing to 55 min.", "r²SCAN single point, 3 runs (spin-polarised, cell with vacuum): from 24 min (18 atoms, 84 k-points) to 61 min (24 atoms, 84 k-points) on 32 vCPUs, summing to 2.2 h.", "r²SCAN single point, 2 runs (12 atoms, spin-polarised): 4.7 min (672 k-points) and 11 min (144 k-points, cell with vacuum) on 16 vCPUs (AMD EPYC).", "r²SCAN single point, 2 runs (6 atoms, spin-polarised): 2.3 min (1,152 k-points) and 10 min (1,428 k-points) on 4 vCPUs (AMD EPYC).", "r²SCAN single point (6 atoms, 1,380 k-points, spin-polarised): 4.2 min on 4 vCPUs (AMD EPYC).", "r²SCAN relaxation in a fixed cell, with its SCF unconverged, 2 runs (40 k-points, spin-polarised, cell with vacuum): 10 min (18 atoms) and 13 min (24 atoms) on 16 vCPUs (AMD EPYC).", "Together these used 160 vCPU-hours.", "These runs were for 4 cuts of its faces together."]}}